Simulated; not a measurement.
{"formula": "Mo2NCl7", "space_group": "P-1", "property": "effective masses", "method": {"name": "r²SCAN+U+rVV10 without spin–orbit coupling or phonons, as the bare bands' conductivity masses, averaged over each edge's carriers at 300 K", "program": "The DFT code and BoltzTraP2 26.3.1"}, "notes": ["A carrier's mass is the harmonic mean over directions.", "The distance to the next band is the least at one k-point, among the states within 0.1 eV of the edge.", "A density-of-states mass is that of one band with both spins which would hold as many carriers.", "The moments are held in their order, which a real crystal may have lost at 300 K. Another order, even of nearly the same energy, can halve or double a heavy mass.", "These masses can depend strongly on the U, and with the same U two codes differed by a quarter in one of our tests. Real carriers in such a crystal may hop as small polarons, which are left out.", "Coordinates of k are in the reciprocal axes of the conventional cell.", "The remaining notes are on the crystal's structure and ground state.", "r²SCAN+U+rVV10 can choose the wrong magnetic order, or give one to a crystal that really has none."], "caution": "Some of these results are doubtful; see the notes after them.", "values": {"electron_mass_mₑ": 7.1, "electron_masses_by_direction_mₑ": {"at 19° from the normal to the ac plane": 3.0, "at 19° from c": 15, "at 17° from the normal to the bc plane": 50}, "electron_density_of_states_mass_mₑ": 4.4, "effective_density_of_conduction_states_at_300_K_per_cm3": 2.3e+20, "conduction_bottom_at": "Γ", "distance_to_the_next_conduction_band_of_its_spin_eV": 0.02, "distance_to_the_conduction_bottom_of_the_other_spin_eV": 0.62, "hole_mass_mₑ": 13, "hole_masses_by_direction_mₑ": {"at 22° from a": 7.7, "at 13° from the normal to the ac plane": 13, "at 4° from [101]": 34}, "hole_density_of_states_mass_mₑ": 6.0, "effective_density_of_valence_states_at_300_K_per_cm3": 3.7e+20, "valence_top_at": "zone-boundary point k = (0.5, −0.5, 0)", "distance_to_the_next_valence_band_of_its_spin_eV": 0.0, "distance_to_the_valence_top_of_the_other_spin_eV": 0.81}, "structure": {"cell": {"a": 9.055, "b": 10.03, "c": 12.803, "alpha": 101.59, "beta": 110.77, "gamma": 99.58}, "sites": [["Mo", "2i", 0.0287, 0.4249, 0.2313], ["Mo", "2i", 0.1318, 0.9265, 0.8323], ["Mo", "2i", 0.3562, 0.0702, 0.6745], ["Mo", "2i", 0.4494, 0.5687, 0.2699], ["N", "2i", 0.2535, 0.0044, 0.7502], ["N", "2i", 0.2514, 0.5027, 0.2506], ["Cl", "2i", 0.0331, 0.9247, 0.1924], ["Cl", "2i", 0.0213, 0.2232, 0.0811], ["Cl", "2i", 0.0567, 0.5736, 0.4001], ["Cl", "2i", 0.0844, 0.4589, 0.8981], ["Cl", "2i", 0.0958, 0.2493, 0.347], ["Cl", "2i", 0.1758, 0.956, 0.4907], ["Cl", "2i", 0.2528, 0.7251, 0.8103], ["Cl", "2i", 0.2481, 0.2748, 0.6845], ["Cl", "2i", 0.327, 1.0434, 1.0118], ["Cl", "2i", 0.4047, 0.7493, 0.1562], ["Cl", "2i", 0.422, 0.5461, 0.6055], ["Cl", "2i", 0.4487, 0.4335, 0.1047], ["Cl", "2i", 0.4641, 0.0652, 0.3106], ["Cl", "2i", 0.4823, 0.7729, 0.4213]], "relaxed_in": "r²SCAN+U+rVV10 (U = 2.7 eV on Mo)", "starting_structure": "a measured one from the Crystallography Open Database"}, "ground_state": {"method": "r²SCAN+U+rVV10", "program": "dft", "energy_above_hull_meV_per_atom": 229, "magnetic_order": "ferromagnetic"}, "notes_on_the_results": {"notes": ["HSE06 puts the valence top at Γ, so the holes' masses may differ from these.", "The remaining notes are on the crystal's structure and ground state.", "The crystal's relaxation moved far from the starting structure.", "A U works against bonds between atoms of Mo or W, and favours moments in their place. In this crystal, atoms of Mo or W have moments, and their polyhedra share edges or faces. Not all such neighbours really bond. But if these do, their moments, their couplings and the gap may be false, and a form with shorter bonds may be more stable.", "The gap in r²SCAN+U+rVV10 may be too narrow, but a U on Mo or W can also open a gap in a crystal that is really a metal."], "on_the_method": {"known_error": "We have no test on magnets or on bands as narrow as its electrons' and holes', whose masses depend strongly on the functional and the U, and whose real carriers often hop as small polarons."}}, "run_times": {"this_property": ["r²SCAN+U+rVV10 single point with band energies, 8 runs (40 atoms, 48 k-points, spin-polarised): from 98 s (bands at 31 k-points) to 3.9 min (bands at 160 k-points) on 16 vCPUs (AMD EPYC), summing to 25 min.", "BoltzTraP2, band interpolation and Boltzmann transport (40 atoms, 16 bands, 286 irreducible k-points): 5 s on 4 vCPUs (AMD EPYC).", "Together these used 6.6 vCPU-hours."]}}